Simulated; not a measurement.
{"formula": "Ag2HgSeBr2", "space_group": "Cmc2_1", "property": "electric field gradients and quadrupole couplings", "method": {"name": "r²SCAN+rVV10", "program": "dft", "known_error": "These runs use's own PAW data, which differ from the ground state's."}, "notes": ["The gradients are for atoms at rest. Vzz is the tensor's principal value of largest size. A coupling is the size of eQVzz/h, for the isotope's tabulated quadrupole moment Q (Stone, IAEA, INDC(NDS)-0833, 2021).", "Spin–orbit coupling is left out, which can move the gradients at and beside Hg. In our tests it moved some heavy elements' by next to nothing, and Bi's in Bi₂Se₃ by over half.", "We haven't compared a gradient at Hg with measurement, so the known error doesn't cover it.", "The remaining notes are on the crystal's structure and ground state.", "r²SCAN+rVV10 puts Cu's and Ag's filled d levels too high, so such a compound's gap is typically 1 to 2 eV too narrow, and can close."], "caution": "Some of these results are doubtful; see the notes after them.", "structure": {"cell": {"a": 15.195, "b": 6.411, "c": 6.526}, "sites": [["Ag", "8b", 0.1645, 0.1169, 0], ["Hg", "4a", 0, 0.4866, 0.3747], ["Se", "4a", 0, 0.2039, 0.1109], ["Br", "8b", 0.1694, 0.2931, 0.612]], "relaxed_in": "r²SCAN+rVV10", "starting_structure": "a calculated one, made by putting other elements into a structure from the Materials Project or the Crystallography Open Database and relaxing it with the learned potential PET-OMat"}, "values": {"sites": {"Ag": {"Vzz_1e21_V_per_m2": 7.37, "asymmetry": 0.33}, "Hg": {"Vzz_1e21_V_per_m2": -57.1, "asymmetry": 0.17, "Vzz_axis": "towards a neighbouring Se", "isotope": "201Hg", "quadrupole_coupling_size_MHz": 534, "highest_NQR_line_MHz": 268}, "Se": {"Vzz_1e21_V_per_m2": -23.1, "asymmetry": 0.21}, "Br": {"Vzz_1e21_V_per_m2": 5.6, "asymmetry": 0.84, "isotope": "79Br", "quadrupole_coupling_size_MHz": 41.8, "highest_NQR_line_MHz": 23.2}}}, "ground_state": {"method": "r²SCAN+rVV10", "program": "dft", "energy_above_hull_meV_per_atom": 24, "magnetic_order": "none"}, "notes_on_the_results": {"notes": ["Where the asymmetry is near 1, Vzz's sign and axis say little.", "The remaining notes are on the crystal's structure and ground state.", "The crystal's relaxation moved far from the starting structure."]}, "run_times": {"this_property": ["r²SCAN+rVV10 single point with electric field gradients (12 atoms, 120 k-points): 61 s on 4 vCPUs (Intel Xeon)."]}}